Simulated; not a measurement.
{"formula": "Sr3Mg2Cu2As4", "space_group": "P-3m1", "property": "point defect", "of": {"defect": "C on As's site", "site": ["As", "2d", "1/3", "2/3", 0.6113]}, "method": {"name": "DD-RSH-CAM supercell at one k-point, with the atoms held where r²SCAN left them after a search in PBEsol, and corrected for its size", "program": "VASP 6.6.1, with our DFT code for the band gap and the permittivities, and pydefect 0.10.1 for the correction", "known_error": "Four deep acceptors' levels were 0.4 to 1.2 eV deeper than measured."}, "notes": ["Charges from +1 to −1 were calculated, in a supercell of 77 atoms whose images lie 11.4 Å apart. There, at one mean-value k-point, away from Γ, VASP relaxed nine defect structures with PBEsol, and then, with r²SCAN, the best at each charge that the defect held. A relaxation stops, often at its first step in the second functional, once it is predicted to gain under 4 meV more in the first or 8 meV in the second, and that gain is counted. One that runs out of steps may have up to 50 meV left. The size correction (after Kumagai and Oba) uses a static permittivity of 15.8 to 16.1 by axis. Of two sites it is on the one that is lowest at a charge of −1, by 0.77 eV in PBEsol. Its other charges were started only there, and on another site its levels may differ.", "Only the nearest neighbours are listed, so longer bonds may be left out.", "A shallow level's depth isn't the hybrid's own, since the model takes its mass and permittivity from the study in r²SCAN."], "caution": "Some of these results are doubtful; see the notes after them.", "values": {"host_band_gap_eV": 1.13, "stable_charges": [0, -1], "transition_levels": [{"charges": "0/-1", "above_valence_band_eV": 0.02, "below_conduction_band_eV": 1.12, "kind": "shallow acceptor"}]}, "structure": {"cell": {"a": 4.317, "c": 15.979}, "sites": [["Sr", "1a", 0, 0, 0], ["Sr", "2c", 0, 0, 0.265], ["Mg", "2d", "1/3", "2/3", 0.4405], ["Cu", "2d", "1/3", "2/3", 0.867], ["As", "2d", "1/3", "2/3", 0.1325], ["As", "2d", "1/3", "2/3", 0.6113]], "relaxed_in": "r²SCAN", "starting_structure": "a calculated one from the Alexandria database"}, "ground_state": {"method": "r²SCAN", "program": "our DFT code", "energy_above_hull_meV_per_atom": 7, "magnetic_order": "none"}, "notes_on_the_results": {"notes": ["VASP then ran DD-RSH-CAM on two of the defect's structures and on the perfect cell, with the atoms held. Those are the states that were stable in r²SCAN or might become so, and the hybrid hasn't tested any other charge. The valence-band top is the perfect cell's highest level, moved by r²SCAN's step from its k-point to the true top, and the gap of 1.1 eV is DD-RSH-CAM's by our DFT code. DD-RSH-CAM's share of exact exchange falls from 100% at short range to 10% at long range, which is the inverse of the crystal's electronic permittivity, and is half way between at 0.4 Å. In our tests DD-RSH-CAM gives Cu₂O its measured gap, but makes those of CuCl, CuBr and CuI 0.5 to 0.8 eV too wide.", "As the Fermi level rises through the gap, the defect's charge goes from 0 to −1. (0/−1) is shallow: no deeper state of its hole was found, and a hydrogen-like model with a calculated band mass of 0.3 free-electron masses binds it by roughly 0.016 eV. No positive state was found to be stable in the gap.", "Counting from the valence-band top, the study from r²SCAN's energies, in HSE06's gap of 1.0 eV, has (0/−1) shallow, about 0.016 eV from the valence-band top by a hydrogen-like model.", "At a charge of −1, it has 4 Mg at 2.21 to 2.43 Å and 3 Sr at 3.12 Å, where As had 4 Mg at 2.63 to 2.73 Å and 3 Sr at 3.18 Å.", "In DD-RSH-CAM some of the charge is in a band at a charge of 0, so that state is left out.", "These further numbers aren't settled. A state at a charge of 0 isn't counted, since some of the charge is in a band. If it is counted, then by DD-RSH-CAM's own states, at 0 and −1, (0/−1) lies 0.05 eV inside the valence band. The energy of so spread a hole depends on the cell. At its one k-point, the perfect crystal's highest filled level lies 0.37 eV below the valence-band top, and the hole gains up to 0.15 eV by exchange with itself.", "The remaining notes are on the crystal's structure and ground state.", "At its size, the gap in r²SCAN is typically 20 to 40% too narrow, by our tests, and can be under half the real one."]}, "run_times": {"this_property": ["Our DFT code, r²SCAN DFPT permittivity and Born charges with their ground state (11 atoms, 98 k-points, 242-point k-mesh for the density and further k-points of its own for the field's response): 90 s on 16 vCPUs (AMD EPYC).", "Our DFT code, RPA@r²SCAN dielectric matrix at one q-point with its ground state (11 atoms, 4 k-points, 1,076 empty bands, 150 eV screening cutoff): 23 s on 16 vCPUs (AMD EPYC).", "Our DFT code, DD-RSH-CAM single point (11 atoms, 98 k-points): 80 s on 16 vCPUs (AMD EPYC).", "Our DFT code, DD-RSH-CAM's screened stand-in single point with band energies, 2 runs (11 atoms, 98 k-points, bands at 1 k-point): 93 s to 1.9 min each on 16 vCPUs (AMD EPYC).", "Our DFT code, r²SCAN single point (11 atoms, 54 k-points): 9 s on 4 vCPUs (AMD EPYC).", "Our DFT code, HSE06 single point with band energies, 2 runs (11 atoms, 98 k-points, bands at 1 k-point): 71 to 73 s each on 16 vCPUs (AMD EPYC).", "Our DFT code, r²SCAN single point with band energies (11 atoms, 98 k-points, bands at 4 k-points): 9 s on 4 vCPUs (AMD EPYC).", "Our DFT code, r²SCAN DFPT Γ-point phonons, permittivity and Born charges with their ground state (11 atoms, 98 k-points, 242-point k-mesh for the density and further k-points of its own for the field's response): 2.4 min on 16 vCPUs (AMD EPYC).", "pydefect, finite-size charge corrections, 9 runs: 2 to 3 s each on 4 vCPUs, summing to 21 s.", "Its runs, timed or not, include those on the perfect crystal, and the semilocal search for the defect's structures."]}}